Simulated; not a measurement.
{"formula": "C5H6IN3O2", "space_group": "P2_12_12_1", "property": "Bader charges", "method": {"name": "r²SCAN+rVV10, with Bader's analysis of the density", "program": "our DFT code", "known_error": "In our tests on over 100 crystals, our DFT code's and VASP's mean charges of an element differed by 0.01 e in the median, and by about 0.3 e at most, in perchlorates, where our DFT code's match a calculation with all the electrons."}, "notes": ["Sites are numbered by element in the order of the structure's list, and are given only where an element's atoms differ by 0.05 e or more.", "A Bader charge is not an oxidation state: in a salt it's usually smaller, and in an alloy it also counts how the atoms share the space.", "Our own script averages the atoms' charges, and gives any maximum of the density on a bond between two like atoms of a non-metal or metalloid to those atoms.", "The values leave out spin–orbit coupling.", "The remaining notes are on the crystal's structure and ground state.", "With spin–orbit coupling a gap in r²SCAN+rVV10 is usually too narrow, so it needn't be nearer the real one than the gap without."], "caution": "The crystal's structure or ground state is in some doubt; see the notes after the results.", "structure": {"cell": {"a": 6.681, "b": 8.924, "c": 13.584}, "sites": [["C", "4a", 0.0691, 0.0529, 0.3724], ["C", "4a", 0.097, 0.7904, 0.8184], ["C", "4a", 0.1129, 0.8473, 0.9126], ["C", "4a", 0.2181, 0.0726, 0.4406], ["C", "4a", 0.2487, 0.1864, 0.2481], ["H", "4a", -0.0081, 0.8281, 0.9641], ["H", "4a", 0.0258, 0.5895, 0.2697], ["H", "4a", 0.0694, 0.4949, 0.1117], ["H", "4a", 0.1303, 0.2001, 0.1108], ["H", "4a", 0.1353, 0.714, 0.6269], ["H", "4a", 0.2015, 0.0279, 0.514], ["O", "4a", 0.0672, 0.1229, 0.7804], ["O", "4a", 0.2227, 0.2082, 0.6522], ["N", "4a", 0.0755, 0.2022, 0.7064], ["N", "4a", 0.0878, 0.1077, 0.281], ["N", "4a", 0.2453, 0.2319, 0.1555], ["I", "4a", 0.2288, 0.5762, 0.4199]], "relaxed_in": "r²SCAN+rVV10", "starting_structure": "a measured one from the Crystallography Open Database"}, "values": {"mean_charges_e": {"C": 0.43, "H": 0.31, "O": -0.51, "N": -0.77, "I": -0.7}, "charges_of_unlike_sites_e": {"C1": 0.49, "C2": 0.34, "C3": 0.03, "C4": 0.08, "C5": 1.19, "H1": 0.15, "H2": 0.48, "H3": 0.15, "H4": 0.48, "H5": 0.51, "H6": 0.12, "N1": 0.33, "N2": -1.34, "N3": -1.31}, "mean_basin_volumes_Å3": {"C": 9.6, "H": 4.5, "O": 16.5, "N": 12.4, "I": 56.0}}, "ground_state": {"method": "r²SCAN+rVV10", "program": "our DFT code", "energy_above_hull_meV_per_atom": 359, "magnetic_order": "none"}, "notes_on_the_results": {"notes": ["The remaining notes are on the crystal's structure and ground state.", "The ground state's band edges weren't searched for again with spin–orbit coupling, so its gap with that may be too wide.", "In our tests on crystals of molecules, so narrow a gap in r²SCAN+rVV10 was typically 25 to 40% narrower than HSE06's, which may itself be too narrow."]}, "run_times": {"this_property": ["Our DFT code, r²SCAN+rVV10 single point with Bader charges (68 atoms, 48 k-points): 36 s on 16 vCPUs (AMD EPYC)."]}}